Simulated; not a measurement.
{"film": "amorphous In–Ga oxide (In:Ga = 2:1)", "defect": "one added H", "method": "Plane-wave PAW DFT in VASP 6.6.1, with the potentials In_d, Ga_d_GW, Zn, O and H, at 450 eV, in a periodic amorphous cell of about 72 metal atoms, made self-consistent at the one k-point (¼, ¼, ¼). Each run begins with a rough one in PBEsol, which in a charged cell gives a BRMIX warning, as it starts from neutral atoms. Every run is a single point at a structure that r²SCAN relaxed in our DFT code, in a cell that a learned potential had quenched. A defect's structure is a minimum from a search about one site. It needn't be the lowest there, nor its charge the stable one. The cell has one defect for about 100 O, and a uniform background cancels any charge. Its O are matched to the perfect film's by the least movement, which also names any vacant site, and a distance from the defect is from the nearest of that site and its H. r²SCAN and LAK are meta-GGAs, and HSE06 is a screened hybrid. A shift is a core electron's binding energy, as XPS sees it, less its element's mean in the perfect cell. An initial-state shift has no hole, and is that of the depth of r²SCAN's 1s level, for the metals too. A shift with the hole comes from the cost in total energy of taking an electron from one atom's O 1s, In 3d, Ga 2p or Zn 2p shell and out of the cell, while the valence electrons relax, without spin, and the atoms and the other core electrons are held. That cost less the 1s level's depth is set against its mean over eight O, or two atoms of that metal, drawn at random from the perfect cell, and the difference is added to the initial-state shift. A defect's cell is aligned with the perfect one on the levels of the half of the atoms that lie furthest from the defect. The atoms described are any hydroxyl's O, the nearest metal to any H on metal and, where electrons are trapped, the nearby metal or pair of metals whose spheres gain most s electrons in r²SCAN. Beside an H, those must also match the metals that hold the electrons in our DFT code. If that leaves no O or no metal, the most changed one is added, which is that within 4 Å whose 1s level the defect moves most, up or down. In, Ga and Zn count as bonded to O within 2.65, 2.35 and 2.5 Å, and to H within 2.45, 2.2 and 2.25, and H to O within 1.3.", "film's_making": "The film is modelled by 8 cubic, periodic and stoichiometric cells of 180 atoms, with no surface and no hydrogen of their own. A learned potential cooled each from a melt, at 10 K/ps from 1,900 to 700 K, at no pressure. r²SCAN relaxed the cells to zero pressure, though a cube keeps a shear stress of about 1 GPa, and aged them: it put a vacancy (neutral, and +2) or a proton at each O, or a hydride beside each metal atom, relaxed, undid that and relaxed again, and kept any form that was over 0.04 eV lower with no O–O or metal–metal bond. A wider search can still find lower ones. A sputtered or ALD film isn't made so, and its structure may differ.", "known_errors": "An initial-state shift can have the wrong sign beside a defect: in our first 450 or so defects, r²SCAN's hole added 0.4 to 1.0 eV at a hydroxyl, and took 0.3 to 1.0 eV from a metal with trapped electrons, 0.2 ± 0.1 from a hydride's metal and 0.1 ± 0.2 from an O beside a vacancy. Beside a charged defect that was alone, with no free carriers, the shifts would be roughly 0.2 eV higher for each positive charge and lower for each negative one, which can be 100% of them, and that isn't added. The few drawn atoms leave the zero of the shifts with a hole unsure by about 0.04 eV, or 8% of a shift of 0.5 eV. In five defects' cells, a cutoff of 600 eV or four k-points moved r²SCAN's shifts by at most 0.01 eV, or 2% of their mean size. Between gases, such shifts were within about 5% of those of PySCF with all electrons, though each metal had only two or three gases. No larger cell was tried, and no second code has repeated a film.", "lab_check": "Against hydroxyls' measured O 1s shifts in eight crystalline hydroxides and oxyhydroxides, r²SCAN's were 14% (0.16 eV) off on average, mostly too small, which passes our bar of 25%. LAK's and HSE06's were 12% off. In amorphous InGaZnO₄, ZnGa₂O₄ and ZnAl₂O₄, seven separations of O 1s from a metal's line, less the same in that metal's own oxide, were 92% (0.23 eV) off in r²SCAN, which misses that bar, though the sources themselves scatter by 0.1 to 0.3 eV. The shifts of metal–metal bonds in GaSe and InSe had the right sign and were 33% too small, but are too few for a test. No shift at a vacancy or a hydride was checked.", "series": "XPS shifts: added H atoms in amorphous In–Ga oxide (In:Ga = 2:1)", "cell": {"name": "cell 4, site 85", "atoms_with_no_defect": "In48 Ga24 O108", "side_Å": 13.19, "film's_density_g/cm³": 6.44}, "charge": "−1", "hydrogen_is": "H on metal", "atoms_within_4_Å_of_the_defect_or_described_below,_by_their_numbers_in_this_cell,_xyz_in_Å": "H 180: 0.00 0.00 0.00; Ga 70: 0.90 -0.25 -1.40; In 19: -0.30 0.22 2.15; O 124: 1.45 1.48 1.18; O 90: -1.34 -1.84 0.84; O 158: -0.48 -1.36 -2.04; O 131: 0.74 1.55 -1.99; O 153: 2.52 -0.71 -0.53; O 85: 1.24 -1.17 2.09; O 83: -2.18 1.39 -0.81; In 7: -2.71 -0.56 -0.26; Ga 60: 2.60 -0.08 1.18; O 172: -1.76 1.62 1.95; Ga 50: 0.38 -2.75 1.48; Ga 54: -1.65 2.82 0.51; In 29: 1.73 2.80 -0.53; In 36: -1.23 -3.21 -1.08; In 11: -1.31 2.17 -2.57; O 151: 0.56 -3.59 -0.14; O 128: -0.46 3.54 -0.71; O 136: 2.25 -0.17 -3.09; O 99: -1.58 -0.90 3.44", "about_this_form": ["This form is a minimum in r²SCAN, but not in HSE06. Relaxing it in HSE06 in our DFT code led to another structure, with a move of 1.0 Å and a formation energy about 0.2 eV lower. All values here, HSE06's included, are at r²SCAN's structure.", "This form came from a search for H on metal, which usually isn't the lowest at this charge: in r²SCAN a hydroxyl beside a metal–metal bond is often lower."], "atoms": [{"line": "O 1s of atom 90", "is": "the most changed O within 4 Å", "neighbours_(and_how_many_O_each_metal_has)": "Ga at 2.03 Å (5 O), Ga at 2.04 Å (5 O), In at 2.18 Å (5 O), In at 2.37 Å (6 O)", "from_the_defect_Å": 2.42, "in_the_perfect_film": "Ga at 1.98 Å (5 O), In at 2.08 Å (5 O), In at 2.16 Å (6 O)", "moved_from_there_Å": 0.9, "initial-state_shift_in_r²SCAN_eV": 0.01, "of_which_the_change_from_the_perfect_film_eV": 0.48, "shift_with_the_hole_eV": {"r²SCAN": -0.1, "LAK": -0.12, "HSE06": -0.11}}, {"line": "Ga 2p of atom 70", "is": "the nearest metal to an H on metal", "neighbours": "O at 1.89, 1.89, 1.90 and 2.16 Å; H at 1.69 Å; nearest metal Ga at 3.09 Å", "from_the_defect_Å": 1.69, "in_the_perfect_film": "O at 1.83, 1.84, 1.86 and 1.93 Å; nearest metal In at 3.03 Å", "moved_from_there_Å": 0.36, "initial-state_shift_in_r²SCAN_eV": -0.17, "of_which_the_change_from_the_perfect_film_eV": -0.23, "shift_with_the_hole_eV": {"r²SCAN": -0.33, "LAK": -0.38, "HSE06": -0.37}}], "other_atoms_within_4_Å": {"columns": "the atom (and its neighbours), its distance from the defect in Å, its initial-state shift in r²SCAN, and the change in that from the perfect film, in eV", "rows": ["In 19 (5 O and 1 H, was 6 O) 2.19 0.12 0.56", "O 124 (In2Ga2) 2.38 -0.03 0.04", "O 158 (InGa2) 2.50 0.05 -0.09", "O 131 (In3Ga) 2.63 -0.22 -0.10", "O 153 (InGa2) 2.67 -0.12 -0.24", "O 85 (In2Ga2) 2.70 0.63 0.29", "O 83 (In3Ga) 2.71 0.42 0.10", "In 7 (5 O) 2.78 0.56 0.47", "Ga 60 (5 O) 2.85 0.28 0.11", "O 172 (In2Ga) 3.08 0.07 0.19", "Ga 50 (5 O) 3.14 -0.05 0.15", "Ga 54 (5 O) 3.31 -0.33 0.10", "In 29 (5 O) 3.34 0.17 0.11", "In 36 (6 O, was 5 O) 3.60 -0.27 -0.03", "In 11 (7 O) 3.61 0.31 0.03", "O 151 (In2Ga) 3.64 -0.21 0.04", "O 128 (In3Ga) 3.64 0.14 0.07", "O 136 (In3Ga) 3.83 -0.29 -0.36", "O 99 (In2Ga) 3.89 -0.42 0.25"]}, "initial-state_shifts_in_r²SCAN_of_the_cell's_108_O": {"mean_change_from_the_perfect_film_of_the_12_within_4_Å_eV": 0.06, "greatest_eV": {"here": 0.63, "at_the_same_sites_in_the_perfect_film": 0.6}, "number_over_+0.8_eV": {"here": 0, "at_the_same_sites_in_the_perfect_film": 0}}, "rough_addition_to_the_shifts_beside_the_defect_if_it_were_alone,_with_no_background_or_free_carriers,_as_a_point_charge_in_the_film's_calculated_static_permittivity_eV": -0.17, "mean_seconds_for_one_hole_on_16_vCPUs,_with_the_last_two_starting_from_r²SCAN's_orbitals": {"the start in PBEsol": 276, "r²SCAN": 440, "LAK": 722, "HSE06": 2770}, "run_times": ["r²SCAN ground state, with core levels and field gradients, in VASP, 2 runs (180 to 181 atoms): 775 to 1,107 s each on 16 vCPUs (AMD EPYC).", "single points with a core hole in r²SCAN, then LAK, then HSE06, in VASP, 2 runs (181 atoms): 4,180 to 4,241 s each on 16 vCPUs (AMD EPYC, Intel Xeon).", "LAK ground state, with core levels and field gradients, in VASP (181 atoms): 655 s on 16 vCPUs (AMD EPYC).", "HSE06 ground state, with core levels and field gradients, in VASP (181 atoms): 3,986 s on 16 vCPUs (AMD EPYC)."]}